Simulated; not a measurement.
{"formula": "SnTa2O6", "space_group": "C2/c", "property": "point defect", "of": {"defect": "interstitial Ta"}, "method": {"name": "r²SCAN supercell at one k-point, searched from several starting structures in PBEsol, relaxed in VASP, given its energies by single points in our DFT code, corrected for its size, and set against HSE06's band edges", "program": "VASP 6.6.1 for the supercells' structures, with our DFT code for their energies, our DFT code for the band edges and the permittivity, and pydefect 0.10.1 for the correction", "known_error": "This sort of defect wasn't checked systematically, but donors' levels deeper than 0.1 eV were 0.4 eV from measured ones on average, and anion vacancies' 0.6 eV; formation energies were 0.5 eV off for Schottky and Frenkel pairs, nearly all in halides, and a like calculation of neutral oxygen vacancies was 0.8 eV off. All those tests but the oxygen vacancies' had VASP's energies for the supercells, and not our DFT code's. The cells weren't relaxed again in our DFT code, which would usually change the energies only slightly. A capture's relaxation and emission peak are more sensitive to that."}, "notes": ["Charges from +5 to −1 were calculated, in a supercell of 72 atoms whose images lie 10.4 Å apart. There, at one mean-value k-point, away from Γ, VASP relaxed 20 defect structures with PBEsol, and then, with r²SCAN, the best at each charge that the defect held. A relaxation stops, often at its first step in the second functional, once it is predicted to gain under 4 meV more in the first or 8 meV in the second, and that gain is counted. One that runs out of steps may have up to 50 meV left. The size correction (after Kumagai and Oba) uses a static permittivity of 21 to 123 by axis.", "The remaining notes are on the crystal's structure and ground state.", "The gap in r²SCAN is typically 20 to 30% too narrow, by our tests."], "caution": "Some of these results are doubtful; see the notes after them.", "values": {"host_band_gap_eV": 3.03, "stable_charges": null, "transition_levels": [{"charges": "+5/+4", "above_valence_band_eV": 1.87, "below_conduction_band_eV": 1.16}, {"charges": "+4/+3", "above_valence_band_eV": null, "below_conduction_band_eV": null}, {"charges": "+3/+1", "above_valence_band_eV": 2.39, "below_conduction_band_eV": 0.65}, {"charges": "+1/0", "above_valence_band_eV": 2.41, "below_conduction_band_eV": 0.62}], "formation_energy_with_fermi_level_at_valence_band_top_eV": {"+5": -4.17, "+4": -2.3, "+3": -0.34, "+2": null, "+1": 4.43, "0": 6.84}, "formation_energy_with_fermi_level_in_mid_gap_eV": 3.41, "growth_for_these_energies": {"favours_the_defect": "most", "chemical_potentials_from_elements_at_0_K_eV": {"Ta": -3.17}, "in_equilibrium_with": ["elemental Sn", "solid Ta₂O₅ (structure by analogy)"]}, "opposite_growth": {"chemical_potentials_from_elements_at_0_K_eV": {"Ta": -4.44}, "in_equilibrium_with": ["solid SnO₂ from the Materials Project", "solid Ta₂O₅ (structure by analogy)"], "adds_to_formation_energy_eV": 1.26}, "unpaired_electrons": {"+5": 0, "+4": 1, "+3": 0, "+1": 0, "0": 1}, "capture_of_a_carrier": {"charge_before": 4, "captures": "hole", "zero_phonon_line_eV": 1.87, "relaxation_energy_eV": 0.64, "mean_phonon_energy_meV": 58, "huang_rhys_factor": 11.1, "classical_barrier_to_nonradiative_capture_eV": 0.58, "emission_peak_if_radiative_eV": 1.23, "emission_width_at_300_K_eV": 0.51}}, "structure": {"cell": {"a": 17.264, "b": 4.87, "c": 5.556, "beta": 91.38}, "sites": [["Sn", "4e", 0, 0.2289, 0.25], ["Ta", "8f", 0.1699, 0.2434, 0.6635], ["O", "8f", 0.073, 0.08, 0.5945], ["O", "8f", 0.1442, 0.4594, 0.928], ["O", "8f", 0.2188, 0.062, 0.3515]], "relaxed_in": "r²SCAN", "starting_structure": "a calculated one from the Materials Project"}, "ground_state": {"method": "r²SCAN", "program": "our DFT code", "energy_above_hull_meV_per_atom": 0, "magnetic_order": "none"}, "notes_on_the_results": {"notes": ["Aligned by the mean electrostatic potential, HSE06's valence-band top lies 0.29 eV below r²SCAN's, and its conduction-band bottom 0.33 eV above r²SCAN's, whose gap is 2.42 eV with the supercell's settings. These values leave out spin–orbit coupling, which narrows the ground state's gap by 0.05 eV. Unless it is said below, a deep level stays put while those edges move, so its depth changes by that edge's shift.", "The formation energies and levels are from single points in our DFT code with r²SCAN, at the same k-point, on the structures that VASP relaxed: the perfect cell's and the defect's at charges of +5, +4, +3, +2, +1, 0 and −1. The elements' energies are our DFT code's too, as the chemical potentials are. The structures, the spins, the orbitals that decide which states count and the relaxation that follows a capture are VASP's. So are r²SCAN's own gap and band edges above, and the energy by which the perfect crystal traps a carrier, which therefore compares only roughly with the energies here.", "The level (+3/+1) takes more than one electron at once, but a charge between may be stable, so a negative U isn't shown. No negative state was found to be stable in the gap (though the crossing (0/−1) lies only 0.27 eV inside the conduction band).", "At a charge of +3, it has 4 O at 1.85 to 2.10 Å, and one Sn atom has moved 1.0 Å away from it. At a charge of +4, with one unpaired electron and 50% of the atoms' spin on one Ta, it has 4 O at 1.85 to 2.14 Å, and 2 Sn atoms have moved 0.9 to 1.0 Å away from it. At a charge of +1, it has 5 O at 2.06 to 2.17 Å, and one Sn atom has moved 0.9 Å away from it. At a charge of +5, it has 4 O at 1.85 to 2.03 Å, and 2 Sn atoms have moved 1.0 to 1.1 Å away from it. At a charge of 0, with one unpaired electron and 51% of the atoms' spin on one Ta, it has 5 O at 2.09 to 2.17 Å, and one Sn atom has moved 0.9 Å away from it.", "From its element at 0 K, whatever else that would form, it costs 3.18 eV less.", "At a charge of +4 the defect can capture a hole from the valence-band top, which frees 1.87 eV. The atoms then move, by 2.7 amu^½ Å in mass-weighted distance, and give 0.64 eV to phonons, so the emission peaks at 1.23 eV. Of that relaxation, 0.30 eV is the correction for the cell's size, mostly for the ions' polarisation beyond it. The motion and its forces are only those within the cell. By the forces that set off that motion, the phonons' mean energy is 58 meV, and so the Huang–Rhys factor is 11. That makes the band 0.46 eV wide at half its height in the cold, and 0.51 eV at 300 K. The two states' parabolas cross 0.58 eV up, which is the classical barrier to capture without light. Any error in HSE06's gap passes into these energies. Stiff modes rule the phonons' mean energy, so the Huang–Rhys factor is a lower bound. The hole is taken from its band's edge, though by this method it first traps itself in this crystal, by 0.38 eV, which would lower the zero-phonon line by as much. In our tests in GaN, this method's emission peaks were 0.15 to 0.9 eV too low.", "Where Ta has a partly filled d or f shell, its levels are less sure, since r²SCAN misplaces such a shell. At a charge of +5 the correction for the cell's size is 1.6 eV. It takes the charge as a point, and hasn't been tested here at so high a charge, so what rests on that state is less sure than usual.", "These numbers aren't settled, and are only for information. With the Fermi level at the valence-band top, the formation energy came out at 10.15 eV at a charge of −1.", "O₂ is taken as no richer than at 1000 K and 1 bar, and all else is at 0 K. With the Fermi level near enough to the valence-band top its energy is below zero, so it would form until it had pushed the Fermi level back.", "The size correction reaches 1.6 eV, so the energy at a charge of +5 is less sure. The charge +4 is stable by only 0.04 eV, which is within this method's error, so it may not be stable at all. Each charge's spin was chosen in PBEsol, at a k-point that splits degenerate levels, so a higher one may be the true one. Only its likeliest places were calculated, so a lower one may have been missed. Only the nearest neighbours are listed, so longer bonds may be left out. In such a compound of Ta, HSE06's gap may be too wide as well as too narrow, and the levels' depths err with it. The edges' error also passes into the formation energies of charged states, and of those with a shallow or localised carrier.", "At some charges this defect may be lower with a carrier that traps itself beside it, since such a trap wasn't sought at every charge. So the values that this is likeliest to change aren't given, and the others are for the structures that were found.", "The remaining notes are on the crystal's structure and ground state.", "The crystal's relaxation began in space group Cc with 18 atoms in the primitive cell, and ended within 0.03 Å of the higher symmetry of space group C2/c."]}, "run_times": {"this_property": ["Our DFT code, r²SCAN single point, 9 runs: from 8 s (18 atoms, 36 k-points) to 56 s (73 atoms, 1 k-point, spin-polarised, charged cell) on 4 vCPUs, summing to 6.5 min.", "Our DFT code, HSE06 single point with band energies (18 atoms, 36 k-points, bands at 3 k-points): 67 s on 16 vCPUs (AMD EPYC).", "Our DFT code, r²SCAN single point with band energies (18 atoms, 100 k-points, bands at 4 k-points): 13 s on 4 vCPUs (AMD EPYC).", "Our DFT code, r²SCAN DFPT Γ-point phonons, permittivity and Born charges with their ground state (18 atoms, 72 k-points, further k-points of its own for the field's response): 49 s on 16 vCPUs (AMD EPYC).", "pydefect, finite-size charge corrections, 25 runs: 2 to 3 s each on 4 vCPUs (AMD EPYC), summing to 69 s.", "Its runs, timed or not, include those on the perfect crystal, and any on an element, but not those behind its hull of competing phases."]}}